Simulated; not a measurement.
{"formula": "Ag3Bi3TiSe8", "space_group": "R-3m", "property": "infrared spectrum", "method": {"name": "r²SCAN+rVV10, from the harmonic vibrations at Γ and the Born charges, with the response to a field in r²SCAN", "program": "dft", "known_error": "In our tests of r²SCAN on 200 measured infrared and Raman lines of 41 crystals, half of the frequencies were within 1.6% and nine in ten within 7%, soft ones worst, but no intensity was compared with a measurement."}, "notes": ["By symmetry, the optical modes are 3A1g + 4Eg, seen in Raman spectra alone; 7A2u + 10Eu, seen in infrared spectra alone; and 3A1u + A2g, seen in neither.", "Only a few kinds of bond are examined in naming a mode's motion, so it may also stretch others.", "The lines are at their harmonic, transverse frequencies. Stability away from Γ wasn't calculated. Intensities are areas, averaged over directions and for a mole of the formula as it's written. A relative one has the largest as 100, and is null where symmetry forbids the line. Brackets give the direction of the field that is absorbed. Only the main shares of the kinetic energy are given.", "The values leave out spin–orbit coupling.", "The remaining notes are on the crystal's structure and ground state.", "r²SCAN+rVV10 puts Cu's and Ag's filled d levels too high, so such a compound's gap is typically 0.6 to 1.1 eV too narrow, and can close.", "With spin–orbit coupling a gap in r²SCAN+rVV10 is usually too narrow, so it needn't be nearer the real one than the gap without."], "caution": "Some of these results are doubtful; see the notes after them.", "values": {"infrared_active_lines": 17, "strongest_line_cm-1": 54, "its_intensity_km_per_mol": 4527, "total_intensity_km_per_mol": 11014, "highest_polar_longitudinal_frequency_cm-1": 213, "lines": [{"frequency_cm-1": 14, "symmetry": "Eu (⊥ c)", "relative_intensity": 30, "raman_active": false, "kinetic_energy": "Bi 61%, Ag 16%"}, {"frequency_cm-1": 31, "symmetry": "A2u (∥ c)", "relative_intensity": 0, "raman_active": false, "kinetic_energy": "Se 42%, Ti 35%, Bi 19%"}, {"frequency_cm-1": 32, "symmetry": "A1u", "relative_intensity": null, "raman_active": false, "kinetic_energy": "Ag 53%, Bi 36%"}, {"frequency_cm-1": 47, "symmetry": "Eu (⊥ c)", "relative_intensity": 5, "raman_active": false, "kinetic_energy": "Bi 38%, Ag 37%, Se 22%"}, {"frequency_cm-1": 49, "symmetry": "Eu (⊥ c)", "relative_intensity": 40, "raman_active": false, "kinetic_energy": "Ag 48%, Ti 28%"}, {"frequency_cm-1": 54, "symmetry": "Eu (⊥ c)", "relative_intensity": 100, "raman_active": false, "kinetic_energy": "Se 69%, Ag 18%"}, {"frequency_cm-1": 59, "symmetry": "A1u", "relative_intensity": null, "raman_active": false, "kinetic_energy": "Bi 61%, Ag 39%"}, {"frequency_cm-1": 60, "symmetry": "A2u (∥ c)", "relative_intensity": 0, "raman_active": false, "kinetic_energy": "Ag 40%, Bi 38%, Se 22%"}, {"frequency_cm-1": 67, "symmetry": "Eu (⊥ c)", "relative_intensity": 0, "raman_active": false, "kinetic_energy": "Ag 51%, Bi 44%"}, {"frequency_cm-1": 71, "symmetry": "Eu (⊥ c)", "relative_intensity": 11, "raman_active": false, "kinetic_energy": "Bi 51%, Ag 41%"}, {"frequency_cm-1": 87, "symmetry": "A2u (∥ c)", "relative_intensity": 4, "raman_active": false, "kinetic_energy": "Ag 76%", "motion": "stretches Ag–Se"}, {"frequency_cm-1": 105, "symmetry": "A1u", "relative_intensity": null, "raman_active": false, "kinetic_energy": "Se 88%", "motion": "stretches Ag–Se"}, {"frequency_cm-1": 105, "symmetry": "A2u (∥ c)", "relative_intensity": 0, "raman_active": false, "kinetic_energy": "Ag 52%, Se 25%, Bi 23%", "motion": "stretches Ag–Se"}, {"frequency_cm-1": 109, "symmetry": "Eu (⊥ c)", "relative_intensity": 5, "raman_active": false, "kinetic_energy": "Se 54%, Ag 25%", "motion": "stretches Ag–Se"}, {"frequency_cm-1": 116, "symmetry": "Eu (⊥ c)", "relative_intensity": 9, "raman_active": false, "kinetic_energy": "Se 64%, Ag 32%", "motion": "stretches Ag–Se"}, {"frequency_cm-1": 119, "symmetry": "Eg", "relative_intensity": null, "raman_active": true, "kinetic_energy": "Se 100%"}, {"frequency_cm-1": 128, "symmetry": "A2g", "relative_intensity": null, "raman_active": false, "kinetic_energy": "Se 100%", "motion": "stretches Ag–Se"}, {"frequency_cm-1": 129, "symmetry": "Eg", "relative_intensity": null, "raman_active": true, "kinetic_energy": "Se 100%", "motion": "stretches Ag–Se"}, {"frequency_cm-1": 129, "symmetry": "A1g", "relative_intensity": null, "raman_active": true, "kinetic_energy": "Se 100%", "motion": "stretches Ag–Se"}, {"frequency_cm-1": 134, "symmetry": "Eg", "relative_intensity": null, "raman_active": true, "kinetic_energy": "Se 100%"}, {"frequency_cm-1": 137, "symmetry": "Eu (⊥ c)", "relative_intensity": 2, "raman_active": false, "kinetic_energy": "Se 82%", "motion": "stretches Ag–Se"}, {"frequency_cm-1": 141, "symmetry": "A2u (∥ c)", "relative_intensity": 3, "raman_active": false, "kinetic_energy": "Se 70%, Bi 19%"}, {"frequency_cm-1": 150, "symmetry": "A2u (∥ c)", "relative_intensity": 3, "raman_active": false, "kinetic_energy": "Se 63%, Bi 34%"}, {"frequency_cm-1": 163, "symmetry": "A1g", "relative_intensity": null, "raman_active": true, "kinetic_energy": "Se 100%"}, {"frequency_cm-1": 166, "symmetry": "Eg", "relative_intensity": null, "raman_active": true, "kinetic_energy": "Se 100%", "motion": "stretches Ag–Se"}, {"frequency_cm-1": 168, "symmetry": "A1g", "relative_intensity": null, "raman_active": true, "kinetic_energy": "Se 100%", "motion": "stretches Ag–Se"}, {"frequency_cm-1": 189, "symmetry": "Eu (⊥ c)", "relative_intensity": 23, "raman_active": false, "kinetic_energy": "Ti 45%, Se 31%, Bi 23%", "motion": "stretches Ti–Se"}, {"frequency_cm-1": 205, "symmetry": "A2u (∥ c)", "relative_intensity": 6, "raman_active": false, "kinetic_energy": "Ti 56%, Se 30%", "motion": "stretches Ti–Se"}]}, "structure": {"cell": {"a": 8.149, "c": 19.68}, "sites": [["Ag", "9d", 0.5, 0, 0.5], ["Bi", "9e", 0.5, 0, 0], ["Ti", "3a", 0, 0, 0], ["Se", "6c", 0, 0, 0.2435], ["Se", "18h", 0.15, 0.85, 0.0784]], "relaxed_in": "r²SCAN+rVV10", "starting_structure": "a calculated one from the Alexandria database"}, "ground_state": {"method": "r²SCAN+rVV10", "program": "dft", "energy_above_hull_meV_per_atom": 38, "magnetic_order": "none"}, "notes_on_the_results": {"notes": ["The Born charges, as means over directions and each element's atoms, are 2.01 for Ag, 5.73 for Bi, 7.27 for Ti and −3.81 for Se. A line's dipole needn't follow from the mean Born charges, since their principal values run from 2.16 to 9.01 for Bi, from 2.07 to 9.86 for Ti and from −5.74 to −1.73 for Se.", "The polar mode at 14 cm⁻¹ is so soft that a small error in the forces would move it far.", "The lowest vibration at Γ, at 14 cm⁻¹, is too near zero to tell whether the crystal would distort."]}, "run_times": {"this_property": ["r²SCAN+rVV10 finite-difference Γ-point phonons with their ground state, 2 runs (15 atoms): 4.1 min (5×5×5 k-mesh) and 16 min (432 k-points) on 16 vCPUs (Intel Xeon).", "r²SCAN DFPT permittivity and Born charges with their ground state (15 atoms, 5×5×5 k-mesh, 9×9×9 k-mesh for the density and further k-points of its own for the field's response): 3.6 min on 16 vCPUs (Intel Xeon).", "Together these used 6.4 vCPU-hours."]}}